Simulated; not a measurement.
{"formula": "Ba4YFe3O12", "space_group": "P-1", "property": "band gap and magnetic moments under pressure", "method": {"name": "r²SCAN+U (U = 2.5 eV on Fe), from cells of slightly less and more volume with the shape and atoms relaxed, at 0 K", "program": "dft", "known_error": "In our tests of r²SCAN on nine mostly stiff crystals without moments, the gap's dE/d ln V was on average 1.0 eV from the measured one and its dE/dP 7 meV per GPa, though a soft crystal's error per GPa can be many times that, and those tests say nothing of a magnet's slopes."}, "notes": ["The remaining notes are on the crystal's structure and ground state.", "In our tests on oxides, the gap in r²SCAN with a U missed measured ones by 0.5 eV on average, and was about as often too wide as too narrow.", "r²SCAN+U can choose the wrong magnetic order, or give one to a crystal that really has none."], "caution": "The crystal's structure or ground state is in some doubt; see the notes after the results.", "structure": {"cell": {"a": 5.772, "b": 5.874, "c": 10.045, "alpha": 74.78, "beta": 89.45, "gamma": 60.61}, "sites": [["Ba", "2i", 0.1331, 0.7341, 0.3931], ["Ba", "2i", 0.2936, 0.4172, 0.8506], ["Y", "1a", 0, 0, 0], ["Fe", "1f", 0.5, 0, 0.5], ["Fe", "2i", 0.3938, 0.2045, 0.228], ["O", "2i", 0.177, 0.2074, 0.3784], ["O", "2i", 0.1942, 0.5941, 0.1536], ["O", "2i", 0.2052, 0.1207, 0.128], ["O", "2i", 0.3434, 0.8691, 0.8802], ["O", "2i", 0.3816, 0.2383, 0.6077], ["O", "2i", 0.3898, 0.7885, 0.6267]], "relaxed_in": "r²SCAN+U (U = 2.5 eV on Fe)", "starting_structure": "a guess, made by putting other elements into another crystal's structure, and relaxing or resizing it with learned potentials"}, "values": {"gap_slope_with_pressure_meV_per_GPa": -11.4, "gap_slope_with_log_volume_eV": 1.23, "least_direct_gap_slope_with_log_volume_eV": 2.77, "log_moment_slope_with_log_volume": 0.37, "hydrostatic_bulk_modulus_GPa": 108}, "ground_state": {"method": "r²SCAN+U", "program": "dft", "energy_above_hull_meV_per_atom": 9, "band_gap_eV": 0.57, "magnetic_order": "antiferromagnetic"}, "notes_on_the_results": {"notes": ["With 2% less and more volume (steps of 0.02 in ln V), and the shape and atoms relaxed, in the same magnetic order, the pressure changes by +2.26 and −2.05 GPa, which is a bulk modulus of 108 GPa. Each 1% of volume changes a by 0.35%, b by 0.37% and c by 0.25%, and the angles too.", "The r²SCAN+U gap changes by −23 meV when squeezed and by +27 meV when stretched, so dE/d ln V is 1.23 eV and dE/dP is −11.4 meV per GPa.", "The least direct gap changes by −54 meV when squeezed and by +57 meV when stretched, so its dE/d ln V is 2.77 eV and its dE/dP is −25.6 meV per GPa.", "The integral of the spin density's size, which is 0.59 μB per atom, changes by −0.77% when squeezed and by +0.72% when stretched, so d ln m/d ln V is 0.37.", "The remaining notes are on the crystal's structure and ground state.", "The crystal's relaxation began in space group R-3m with 20 atoms in the primitive cell, and didn't keep that symmetry.", "In rougher runs, whose k-points may differ, another magnetic order lies only 1.7 meV per Fe above the one that is given, and has a gap in r²SCAN+U that is about 0.4 eV wider."]}, "run_times": {"this_property": ["r²SCAN+U relaxation in a fixed cell, 11 runs (40 atoms, 80 k-points, spin-polarised): from 72 s (5 steps) to 5.9 min (7 steps) on 16 vCPUs, summing to 33 min.", "r²SCAN+U single point with band energies, 3 runs (40 atoms, 80 k-points, bands at 49 k-points, spin-polarised): 46 s to 2.3 min each on 16 vCPUs, summing to 5.2 min.", "Together these used 10 vCPU-hours."]}}